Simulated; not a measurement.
{"formula": "Y2Ru3Pt", "space_group": "R-3m", "property": "Mössbauer parameters", "of": {"nucleus": "99Ru"}, "method": {"name": "r²SCAN", "program": "dft", "known_error": "In our tests its isomer shifts missed 11 measured ones by 0.06 mm/s on average, of a range of 1.9."}, "notes": ["The parameters are for atoms at rest. Velocities are for the γ ray of 89.4 keV. The coupling is eQVzz, for the excited level's tabulated quadrupole moment Q of +231 mb (Stone, IAEA, INDC(NDS)-0833, 2021).", "The isomer shift is against Ru metal, from the density at the nucleus by a straight line that is fitted to the measured shifts of 11 sites. Four of those are complex ions, which we calculated in salts of our own choice. We haven't compared this nucleus's calculated couplings with measured ones.", "Spin–orbit coupling is left out, which can move the gradients at and beside Pt. In our tests it moved some heavy elements' by next to nothing, and Bi's in Bi₂Se₃ by over half."], "structure": {"cell": {"a": 5.225, "c": 13.599}, "sites": [["Y", "6c", 0, 0, 0.3796], ["Ru", "9d", 0.5, 0, 0.5], ["Pt", "3a", 0, 0, 0]], "relaxed_in": "r²SCAN", "starting_structure": "a guess, made by putting other elements into another crystal's structure, and relaxing or resizing it with learned potentials"}, "values": {"sites": {"Ru": {"isomer_shift_mm_per_s": 0.09, "quadrupole_coupling_mm_per_s": 0.33, "Vzz_1e21_V_per_m2": 4.29, "asymmetry": 0.48, "Vzz_axis": "at 54° to its shortest bond (to Ru)"}}}, "ground_state": {"method": "r²SCAN", "program": "dft", "energy_above_hull_meV_per_atom": 43, "magnetic_order": "none"}, "notes_on_the_results": {"notes": ["By Löwdin's projections, Ru's d orbitals hold 7.33 electrons, and dxy + dx²−y² − (dxz + dyz)/2 − dz² is +0.05, with z along the axis of Vzz. These counts move charge from anions to cations, so they compare only between sites with like neighbours, and to about 0.03 electron. A positive imbalance makes Vzz more positive, but uneven p orbitals, which aren't counted, often outweigh it."]}, "run_times": {"this_property": ["r²SCAN single point with electric field gradients (6 atoms, 16×16×16 k-mesh): 12 s on 16 vCPUs (AMD EPYC).", "r²SCAN single point with electric field gradients (6 atoms, 12×12×12 k-mesh): 23 s on 4 vCPUs (AMD EPYC).", "r²SCAN single point (6 atoms, 1,024 k-points): 17 s on 4 vCPUs (AMD EPYC).", "Together these used 5.9 vCPU-minutes."]}}